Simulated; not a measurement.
{"formula": "Tl2C2O4", "space_group": "P2_1/c", "property": "large polarons", "method": {"name": "r²SCAN, by Fröhlich's model and Feynman's solution of it, from the band masses, the Born charges and the vibrations at Γ", "program": "dft", "known_error": "In our tests on six simple semiconductors and halides, the electrons' coupling lay within 20% of the value that follows from measurements in five (listed by Devreese, arXiv:cond-mat/0004497) and was half of it in CuCl (whose measured phonon we took from memory), and holes, edges of d or f bands and compounds of Pb, Bi or Po weren't tested."}, "notes": ["Spin–orbit coupling is left out. Where an edge is made of the levels of Tl, other than s levels, it can change that carrier's mass severalfold, and the other values change with the mass.", "Masses are in electron masses, at the polar phonons' energy from each band edge, and α is the Fröhlich coupling. The model leaves out short-range forces, which can trap a carrier whatever its α.", "Here k is in the reciprocal vectors of the cell that is given.", "The remaining notes are on the crystal's structure and ground state.", "The gap in r²SCAN is typically 20 to 30% too narrow, by our tests."], "caution": "Some of these results are doubtful; see the notes after them.", "values": {"electron_frohlich_coupling": 6.11, "electron_polaron_binding_meV": null, "electron_polaron_mass_m_e": null, "hole_frohlich_coupling": 6.07, "hole_polaron_binding_meV": null, "hole_polaron_mass_m_e": null, "mean_longitudinal_polar_phonon_meV": 25}, "structure": {"cell": {"a": 6.712, "b": 5.791, "c": 6.705, "beta": 98.4}, "sites": [["Tl", "4e", 0.1882, 0.0584, 0.3194], ["C", "4e", 0.4305, 0.597, 0.4472], ["O", "4e", 0.2447, 0.5805, 0.4516], ["O", "4e", 0.4857, 0.2411, 0.6348]], "relaxed_in": "r²SCAN", "starting_structure": "a measured one from the Crystallography Open Database"}, "ground_state": {"method": "r²SCAN", "program": "dft", "energy_above_hull_meV_per_atom": 43, "magnetic_order": "none"}, "notes_on_the_results": {"notes": ["ε∞ is 3.88 and ε₀ is 12.5, and 1/ε∞ − 1/ε₀, as a mean over directions, is 0.179. The longitudinal polar modes that screen most lie between 18 and 65 meV. One mean stands for them only roughly.", "Electrons, at Γ: the conductivity mass is 1.7, and α uses ⟨√m⟩² = 2.1. Summed over the polar modes, α is 6.11, and with a mean phonon of 26 meV the length √(ħ/2mω) is 8.5 Å. The polaron is bound by 176 meV, and its mass is 63. With the band's anisotropy, the coupling is taken to add to the polaron's mass as α = 8.20 would in a round band. By direction and band, the masses run from about 1.1 to 9.2 or more, so one mass stands for them only roughly. The polaron's binding and mass count as no value, since so strongly coupled a carrier may well trap itself and hop, which a large polaron's model doesn't describe. Another valley at the zone-boundary point k = (0.5, 0.5, −0.5), 0.12 eV further from the gap, is left out.", "Holes, at the zone-boundary point k = (0.5, 0, 0): the conductivity mass is 1.4, and α uses ⟨√m⟩² = 1.8. Summed over the polar modes, α is 6.07, and with a mean phonon of 25 meV the length √(ħ/2mω) is 9.1 Å. The polaron is bound by 170 meV, and its mass is 97. With the band's anisotropy, the coupling is taken to add to the polaron's mass as α = 9.19 would in a round band. By direction and band, the masses run from about 0.60 to 18 or more, so one mass stands for them only roughly. The polaron's binding and mass count as no value, since so strongly coupled a carrier may well trap itself and hop, which a large polaron's model doesn't describe. Another valley at a point near k = (0, 0.28, 0), 0.05 eV further from the gap, is left out."]}, "run_times": {"this_property": ["r²SCAN DFPT Γ-point phonons, permittivity and Born charges with their ground state (16 atoms, 36 k-points, further k-points of its own for the field's response): 29 s on 16 vCPUs (AMD EPYC).", "r²SCAN DFPT Γ-point phonons with their ground state (16 atoms, 150 k-points): 50 s on 16 vCPUs (AMD EPYC).", "r²SCAN single point with band energies, 2 runs (16 atoms, 36 k-points, bands at 105 k-points): 9 to 12 s each on 16 vCPUs (AMD EPYC).", "r²SCAN single point with band energies, 6 runs (16 atoms, 36 k-points): from 5 s (bands at 10 k-points) to 11 s (bands at 5 k-points) on 4 vCPUs (AMD EPYC), summing to 48 s.", "Together these used 30 vCPU-minutes."]}}